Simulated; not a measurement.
{"formula": "Nb6WFe", "space_group": "I4/mmm", "property": "electric field gradients and quadrupole couplings", "method": {"name": "r²SCAN", "program": "dft", "known_error": "In our tests on 74 crystals, none a known magnet or with a U, 83 quadrupole couplings lay typically 10% from the measured ones, but small ones can be far off, and in four salts with nearly degenerate d orbitals Fe's Mössbauer splittings were mostly 1.6 to 3 times too large."}, "notes": ["The gradients are for atoms at rest. Vzz is the tensor's principal value of largest size. A coupling is the size of eQVzz/h, for the isotope's tabulated quadrupole moment Q (Stone, IAEA, INDC(NDS)-0833, 2021). A site's number counts its element's sites in the structure's order.", "Spin–orbit coupling is left out, which can move the gradients at and beside W. In our tests it moved some heavy elements' by next to nothing, and Bi's in Bi₂Se₃ by over half.", "We haven't compared a gradient at W with measurement, so the known error doesn't cover it.", "The gradients are those of the magnetic state, whose order, uneven filling of the orbitals or slight distortion can give a site a gradient or an asymmetry that the structure's symmetry forbids. Where it makes a site's atoms differ, the largest is given. An NQR line leaves out the hyperfine field of that order, which would split it.", "The remaining notes are on the crystal's structure and ground state.", "r²SCAN puts the magnetic metals Cr, Fe and Co too low in energy beside many of their compounds, so one that has been made can seem unstable, most of all where that element is among its competing phases.", "r²SCAN can give a metal moments that are too large, or that the real one lacks, and can choose the wrong order."], "caution": "Some of these results are doubtful; see the notes after them.", "structure": {"cell": {"a": 4.555, "c": 13.08}, "sites": [["Nb", "4e", 0, 0, 0.2481], ["Nb", "8g", 0, 0.5, 0.1201], ["W", "2a", 0, 0, 0], ["Fe", "2b", 0, 0, 0.5]], "relaxed_in": "r²SCAN", "starting_structure": "a calculated one from the Alexandria database"}, "values": {"sites": {"Nb1": {"Vzz_1e21_V_per_m2": 1.93, "asymmetry": 0.0, "Vzz_axis": "along c", "isotope": "93Nb", "quadrupole_coupling_size_MHz": 14.9, "highest_NQR_line_MHz": 2.49}, "Nb2": {"Vzz_1e21_V_per_m2": -0.83, "asymmetry": 0.86, "Vzz_axis": "at right angles to c", "isotope": "93Nb", "quadrupole_coupling_size_MHz": 6.39, "highest_NQR_line_MHz": 0.999}, "W": {"Vzz_1e21_V_per_m2": -19.4, "asymmetry": 0.0}, "Fe": {"Vzz_1e21_V_per_m2": -1.5, "asymmetry": 0.0}}}, "ground_state": {"method": "r²SCAN", "program": "dft", "energy_above_hull_meV_per_atom": 56, "magnetic_order": "antiferromagnetic"}, "notes_on_the_results": {"notes": ["At Nb1, a coarser mesh of k-points changes the gradient by 19%.", "At Nb2, a coarser mesh of k-points changes the gradient by 6%.", "By Löwdin's projections, Nb1's d orbitals hold 4.38 electrons, and dxy + dx²−y² − (dxz + dyz)/2 − dz² is +0.01, with z along the axis of Vzz; Nb2's d orbitals hold 4.35 electrons, and dxy + dx²−y² − (dxz + dyz)/2 − dz² is −0.05, with z along the axis of Vzz. These counts move charge from anions to cations, so they compare only between sites with like neighbours, and to about 0.03 electron. A positive imbalance makes Vzz more positive, but uneven p orbitals, which aren't counted, often outweigh it.", "At W and Fe, a coarser mesh of k-points may change the gradient by up to a quarter, or by 0.04 × 10²¹ V/m² where it is small.", "Where the asymmetry is near 1, Vzz's sign and axis say little."]}, "run_times": {"this_property": ["r²SCAN single point with electric field gradients, 2 runs (16 atoms, spin-polarised): 44 s (324 k-points) and 77 s (726 k-points) on 16 vCPUs (AMD EPYC).", "r²SCAN single point (16 atoms, 392 k-points, spin-polarised): 74 s on 16 vCPUs (AMD EPYC).", "Together these used 52 vCPU-minutes."]}}